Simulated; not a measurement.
{"fragment": "SiH3SiH2SiH2", "formula": "Si3H7", "face": "C49-TiSi₂(021)", "about": "Part of a network of reactions for the thermal atomic layer deposition of TiSi2 on itself. The slab was cut from the crystal at rev-vdW-DF2's lattice (a = 3.537, b = 13.585, c = 3.572 Å), and is 8.6 Å thick, with its lowest 56% of atoms held and Si outermost. In rev-vdW-DF2 it had the lowest surface energy, by only 0.1%, of 34 endings of 9 low-index faces that aren't polar, each in its smallest cell, at chemical potentials midway between those of the film's equilibria with its two neighbouring solids. In rev-vdW-DF2's tests of this slab with Cl, CO and an adatom, a finer k-mesh than the energies' moved an energy of adsorption by up to 0.010 eV (0.7%), a wider cell (where the site was the same) by 0.01 eV (0.8%), and more held layers by 0.04 eV (3.3%), where the percentages are of those energies' mean size. By rev-vdW-DF2's static energies this ending would take up more Si even at the film's Si-poor limit, so a lone fragment here binds to a face that would probably be partly covered. The solid TiSi2 of a cycle's reactions is the usual form, against which this one's static energy is -0.015 eV an atom in rev-vdW-DF2. The film is taken to be this form of the crystal, though it may grow in another, or be amorphous.", "method": "Plane-wave PAW DFT. rev-vdW-DF2 made the structures and vibrations, from starts that learned potentials proposed, and r²SCAN+rVV10, optB88-vdW and RPBE are single points on those structures. optB88-vdW is close kin to rev-vdW-DF2, so their agreement shows little, and RPBE has no dispersion, so it binds large fragments too weakly. A star marks what is adsorbed. Each fragment is alone in its cell on a clean face, where a film that grows is crowded and rough. Energies are electronic, with no zero-point energy unless they say so. The slab is Ti30Si60, with its lowest 50 atoms held, in a cell of 1.36 nm² by 27.5 Å, with a dipole correction. Its k-mesh is 2×2 shifted for structures and 3×3 for energies, which are extrapolated from a Gaussian smearing of 0.2 eV. Each energy had a search for lower electronic states. rev-vdW-DF2's also tested for a magnet, and the other methods have spin only where it found one. Free molecules and solids were relaxed in rev-vdW-DF2 too, in cells and meshes of their own, and each method has one cutoff for them and the slab. Atoms count as bonded within 1.22 times the sum of their covalent radii plus 0.1 Å, and hollows of different stacking aren't told apart. Wavenumbers are with the slab held still, so by the reduced mass the stretch of a bond to one of its atoms is too low, by up to about half where that atom is much the lighter.", "search": "The learned potential PET-MAD relaxed 112 starts, which were made by docking it at random sites. It then tried 64 changes to the lowest. Another learned potential relaxed 144 more starts. DFT relaxed 5 of the proposed structures.", "known_errors": ["Against 9 binding energies of H, O and small molecules on Ru, Rh and Ir, derived from measurements, the mean absolute error was 0.33 eV (29% of the mean size) in rev-vdW-DF2, 0.49 (43%) in r²SCAN+rVV10, 0.33 (29%) in optB88-vdW and 0.29 (25%) in RPBE. In rev-vdW-DF2, all of them were too strong. RPBE's error is mostly that of NH₃ and two alkanes, which it binds too weakly or not at all. In rev-vdW-DF2, 7 differences between them of over 0.2 eV (0.61 on average) were 25% off, and 100% had the right sign. So rev-vdW-DF2 missed our pass mark (0.2 eV and 25%, with differences under 50% off and 85% right in sign). Trends between faces are barely tested. No measured case had a halogen, a precursor or a large ligand, or was on Mo or a compound.", "A random 75 early fragments were searched again, about three times as hard and from another seed. In rev-vdW-DF2 that found a state over 0.1 eV lower (3% of a mean formation energy) in 6 of them, by at most 0.8 eV. The larger ones among them had had about 50 to 65 starts on PET-MAD, where later ones have 112."], "first_starts_that_became_something_else_on_PET-MAD": {"SiH3SiH2SiH* + H*": 18, "SiH3SiHSiH2* + H*": 2, "cyclo[SiH2SiH2SiH2]* + H*": 1, "SiH3SiH2Si* + 2 H*": 1, "others": 1}, "formation_energy_eV": {"reaction": "3 SiH4(g) → SiH3SiH2SiH2* + 2.5 H2(g)", "rev-vdW-DF2": -1.2, "r²SCAN+rVV10": -1.23, "optB88-vdW": -1.08, "RPBE": 0.03, "range": "1.26 eV, 142% of their mean size (0.15 eV without RPBE)", "signs": "too near zero to tell"}, "in_rev-vdW-DF2": {"bonded": "Si to 1 Si and 1 Ti; H to 1 Ti (×2); Si to 1 Ti", "bonds_to_the_slab_Å": {"Si1–Si(s)": [2.31], "Si1–Ti(s)": [2.92], "H2–Ti(s)": [2.02], "Si7–Ti(s)": [3.1], "H8–Ti(s)": [1.89]}, "own_bonds_Å": {"Si1–H2": 1.56, "Si1–H3": 1.5, "Si1–Si4": 2.36, "Si4–H5": 1.5, "Si4–H6": 1.5, "Si4–Si7": 2.35, "Si7–H8": 1.55, "Si7–H9": 1.49, "Si7–H10": 1.51}, "bader_charge_e": -0.22, "bader_charges_e": {"Si1": 1.09, "Si4": 1.36, "Si7": 1.83}, "work_function_eV": {"clean": 4.95, "with_it": 4.61}, "d_band_centre_of_the_bonded_atoms_when_clean_eV": 1.01, "largest_move_of_a_slab_atom_Å": 0.26, "wavenumbers_cm-1": "61 73 89 111 142 187 283 370 384 398 433 452 462 530 584 624 635 719 726 866 892 1010 1020 1716 1845 2055 2108 2133 2138 2144", "poses_and_their_eV_above_it_on_the_structures_mesh": [["Si to 1 Si and 1 Ti; H to 1 Ti (×2); Si to 1 Ti", 0.0], ["Si to 1 Si and 1 Ti (×2); H to 1 Ti (×2)", 0.0], ["Si to 1 Si and 1 Ti; H to 1 Ti", 0.08]], "structure_Å": "Si1 0.00 0.00 1.52; H2 0.88 1.21 1.05; H3 0.96 -0.85 2.29; Si4 -1.75 0.90 2.82; H5 -1.27 1.00 4.24; H6 -2.89 -0.07 2.79; Si7 -2.33 3.03 2.05; H8 -1.32 3.33 0.91; H9 -3.79 3.34 1.93; H10 -1.74 4.06 2.98; Ti(s) 1.03 1.14 -0.97; Si(s) -0.78 -0.99 -0.41; Ti(s) -1.66 3.42 -0.95"}, "run_times": ["a search for a fragment's poses with the learned potential PET-MAD (100 atoms): 496 s on 16 vCPUs (Intel Xeon).", "relaxations with a learned potential, and not DFT (100 atoms): 20 s on one shared H100.", "rev-vdW-DF2 relaxation of a slab, 6 runs (90 to 100 atoms): 52 to 213 s each on 16 vCPUs (AMD EPYC, Intel Xeon).", "rev-vdW-DF2 single point on a slab, with a search for lower electronic states, 4 runs (90 to 100 atoms): 22 to 990 s each on 16 vCPUs (AMD EPYC, Intel Xeon).", "r²SCAN+rVV10 single point on a slab, with a search for lower electronic states, 2 runs (90 to 100 atoms): 124 to 534 s each on 16 vCPUs (AMD EPYC, Intel Xeon).", "optB88-vdW single point on a slab, with a search for lower electronic states, 2 runs (90 to 100 atoms): 68 to 196 s each on 16 vCPUs (Intel Xeon).", "RPBE single point on a slab, with a search for lower electronic states, 2 runs (90 to 100 atoms): 38 to 63 s each on 16 vCPUs (AMD EPYC, Intel Xeon).", "rev-vdW-DF2 force constants of an adsorbate by finite differences in the DFT code, 2 runs (100 atoms): 355 to 611 s each on 16 vCPUs (AMD EPYC)."]}